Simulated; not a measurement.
{"formula": "MnPo2O6", "space_group": "P2_1/c", "property": "effective masses", "method": {"name": "r²SCAN+U without spin–orbit coupling or phonons, as the bare bands' conductivity masses, averaged over each edge's carriers at 300 K", "program": "The DFT code and BoltzTraP2 26.3.1", "known_error": "We have no test on magnets, whose masses depend strongly on the functional and the U."}, "notes": ["A carrier's mass is the harmonic mean over directions.", "The distance to the next band is the least at one k-point, among the states within 0.1 eV of the edge.", "A density-of-states mass is that of one band with both spins which would hold as many carriers.", "Spin–orbit coupling on its heavy atoms can change the masses markedly.", "The moments are held in their order, which a real crystal may have lost at 300 K. Another order, even of nearly the same energy, can halve or double a heavy mass.", "These masses can depend strongly on the U, and with the same U two codes differed by a quarter in one of our tests. Real carriers in such a crystal may hop as small polarons, which are left out.", "Coordinates of k are in the reciprocal axes of the conventional cell.", "The remaining notes are on the crystal's structure and ground state.", "Nearly all the compounds of Po from which the hull is built are copies of like elements' compounds, so a missing competing phase is likelier than usual.", "Without spin–orbit coupling, the gap in r²SCAN+U of a compound of Pb, Bi or Po can be far wider than the real one, as it is in PbTe and Bi₂Te₃.", "With spin–orbit coupling a gap in r²SCAN+U is usually too narrow, so it needn't be nearer the real one than the gap without.", "r²SCAN+U can choose the wrong magnetic order, or give one to a crystal that really has none."], "structure": {"cell": {"a": 5.212, "b": 6.484, "c": 8.975, "beta": 124.19}, "sites": [["Mn", "2a", 0, 0, 0], ["Po", "4e", 0.3011, 0.1315, 0.7805], ["O", "4e", 0.1436, 0.0688, 0.2389], ["O", "4e", 0.2543, 0.7402, 0.5851], ["O", "4e", 0.334, 0.147, 1.0231]], "relaxed_in": "r²SCAN+U (U = 1.7 eV on Mn)", "starting_structure": "a guess, made by putting other elements into another crystal's structure, with its cell estimated from like compounds, by learned potentials and a fit to DFT's volumes"}, "values": {"electron_mass_mₑ": 1.2, "electron_masses_by_direction_mₑ": {"along b": 0.99, "at 2° from a": 1.2, "at 2° from the normal to the ab plane": 1.4}, "electron_density_of_states_mass_mₑ": 0.71, "effective_density_of_conduction_states_at_300_K_per_cm3": 1.5e+19, "conduction_bottom_at": "Γ", "distance_to_the_next_conduction_band_of_its_spin_eV": 0.51, "distance_to_the_conduction_bottom_of_the_other_spin_eV": 0.24, "hole_mass_mₑ": 2.7, "hole_masses_by_direction_mₑ": {"at 10° from the normal to the bc plane": 1.6, "along b": 2.8, "at 10° from c": 6.9}, "hole_density_of_states_mass_mₑ": 2.8, "effective_density_of_valence_states_at_300_K_per_cm3": 1.1e+20, "valence_top_at": "near k = (0, 0.28, 0)", "distance_to_the_next_valence_band_of_its_spin_eV": 0.0, "distance_to_the_valence_top_of_the_other_spin_eV": 0.24}, "ground_state": {"method": "r²SCAN+U", "program": "dft", "energy_above_hull_meV_per_atom": 29, "magnetic_order": "ferromagnetic"}, "run_times": {"this_property": ["r²SCAN+U single point with band energies, 5 runs (18 atoms, 160 k-points, spin-polarised): from 64 s (bands at 73 k-points) to 3.2 min (bands at 256 k-points) on 16 vCPUs (Intel Xeon), summing to 12 min.", "BoltzTraP2, band interpolation and Boltzmann transport (18 atoms, 14 bands, 586 irreducible k-points): 12 s on 4 vCPUs (AMD EPYC).", "Together these used 3.1 vCPU-hours."]}}